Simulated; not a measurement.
{"formula": "YCu2In", "space_group": "P6_3/mmc", "property": "orbital make-up of the electronic states", "method": {"name": "r²SCAN, with Löwdin's projections of the states", "program": "our DFT code", "known_error": "In our tests on 61 crystals, our DFT code and VASP agreed within 0.05 eV on a centre and 1 point on a share nine times in ten, but another choice of orbitals often changes a share by 10 to 60% of itself, and typically moves a centre by 0.1 eV, or by 0.3 for an early metal's d and 0.7 for a metal's p."}, "notes": ["Our DFT code projects the states on free atoms' orbitals, made orthogonal by Löwdin's method, and our own script averages over energy, so counts and shares are approximate.", "A shell's centre is the mean energy of the middle 80% of its filled states, over all its element's atoms, and its marks are the means around their 10% and 90% points. Its count includes its share of the bonds, so a formally empty shell has one too.", "Energies are from the Fermi level, and states are counted down to −12 eV, or −17 for Y 4d, In 5s and In 5p. A shell may have gaps between its marks, so its centre is a mean and needn't be a level. Weight in a distant band can pull a mark far out, and the centre too.", "Densities of states are of both spins, and are converged to about 5%, except beside narrow peaks and in dips. Those at the Fermi level are averaged over about 0.1 eV, so beside a steep edge they take in its tail.", "The rest of the states lies in shells that aren't named, such as most elements' outer s, or in no orbital, as between the atoms. Most metals' empty p shells aren't projected on, so their neighbours' counts and shares take in part of that weight.", "The d shell of Y is wide enough to take in part of the neighbours' states, so its weight in the filled states and at the Fermi level can be too high.", "These states are calculated without spin–orbit coupling, which would split In 5p."], "structure": {"cell": {"a": 4.513, "c": 8.415}, "sites": [["Y", "2c", "1/3", "2/3", 0.25], ["Cu", "4f", "1/3", "2/3", 0.5932], ["In", "2a", 0, 0, 0]], "relaxed_in": "r²SCAN", "starting_structure": "a calculated one from the Alexandria database"}, "values": {"filled_shells": {"Y 4d": {"electrons_per_atom": 2.3, "centre_eV": -2.26, "lower_mark_eV": -5.5, "upper_mark_eV": -0.2}, "Cu 3d": {"electrons_per_atom": 9.7, "centre_eV": -3.13, "lower_mark_eV": -3.8, "upper_mark_eV": -2.4}, "In 5s": {"electrons_per_atom": 1.2, "centre_eV": -6.05, "lower_mark_eV": -7.8, "upper_mark_eV": -2.0}, "In 5p": {"electrons_per_atom": 2.6, "centre_eV": -2.51, "lower_mark_eV": -5.3, "upper_mark_eV": -0.4}}, "states_at_the_fermi_level_per_eV_per_atom": 0.58, "mean_states_per_eV_per_atom_in_ranges_from_the_fermi_level": {"−1.5 to 0 eV": 0.51, "−0.3 to 0 eV": 0.57, "0 to 0.3 eV": 0.5, "0 to 1.5 eV": 0.31}, "shares_at_the_fermi_level_percent": {"Y 4d": 47, "In 5p": 25, "Cu 3d": 11, "In 5s": 1, "the rest": 15}, "states_at_the_fermi_level_per_eV_per_atom_of_its_element": {"Y 4d": 1.11, "Cu 3d": 0.13, "In 5s": 0.023, "In 5p": 0.59}}, "ground_state": {"method": "r²SCAN", "program": "our DFT code", "energy_above_hull_meV_per_atom": 40, "magnetic_order": "none"}, "notes_on_the_results": {"notes": ["Within 1.5 eV of the Fermi level the density of states, per eV and atom and averaged over about 0.1 eV, is highest (0.59) at −0.25 eV. Within 1.5 eV of the Fermi level it is lowest (0.17) at +1.45 eV."]}, "run_times": {"this_property": ["Our DFT code, r²SCAN single point with density of states (8 atoms, 405 k-points, 2,312-point k-mesh for the density of states): 56 s on 4 vCPUs (Intel Xeon)."]}}